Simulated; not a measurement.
{"formula": "YbAs", "space_group": "Fm-3m", "property": "a calculation that gave no result", "of": "an insulator's band gap by Slater's half-occupation idea, a semilocal stand-in for GW", "method": {"name": "the DFT-1/2 method, starting from the crystal as relaxed in HSE06", "program": "Our DFT code for the ground state", "in_general": "Ferreira, Marques and Teles's method (2008) adds to PBEsol the change in an atom's potential on losing half an electron, cut off to give the widest gap. It is self-consistent, without spin–orbit coupling. Against Tran and Blaha's measured gaps (2017), ours average 0.3 eV too wide for 32 semiconductors (at worst 1.0), and too narrow for five wide-gap oxides (0.5), seven wide-gap halides (1.0), and copper(I) oxide and halides (0.9). Quantum ESPRESSO 7.5's atomic code gives that change in the potential, and VASP the levels. Our own scripts trim the change, add it to the PAW data, choose the shells and radii, and find the band edges."}, "notes": ["Its times may leave out other runs that it had begun."], "structure": {"cell": {"a": 5.794}, "sites": [["Yb", "4a", 0, 0, 0], ["As", "4b", 0.5, 0.5, 0.5]], "relaxed_in": "HSE06", "starting_structure": "a measured one from the Crystallography Open Database"}, "notes_on_the_results": {"notes": ["PBEsol-1/2 corrects the shells at the top of the valence bands, and the crystal is plainly a metal, which has no such top."]}}